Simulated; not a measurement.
{"property": "formation energy and charge levels of a defect in a 2D semiconductor or insulator", "host": "monolayer h-BN (honeycomb)", "formula": "BN", "defect": "Pb on a site of B", "symbol": "Pb_B", "series": ["Atoms on a site of B, in monolayer h-BN, with what is put in changing", "Monolayers with Pb on the site of a cation, with the host changing"], "method": "Plane-wave PAW DFT in our DFT code, on a free-standing monolayer that repeats only in its plane, with no symmetry and no vibrations. r²SCAN+rVV10 made 54 rough relaxations in a cell of 50 sites at one k-point, from different sites, remade bonds, random moves and net spins, and from the lowest neutral shapes among 120 relaxations in the learned potential PET-MAD and in another. r²SCAN+rVV10 relaxed the lowest few at each charge in the main cell of 162 sites at Γ, and HSE06, which has no dispersion here, relaxed the lowest few of those, and each charge's shape at the next. r²SCAN+rVV10 also tried HSE06's lowest. rev-vdW-DF2 relaxed only r²SCAN+rVV10's lowest, or failing that HSE06's. Each of these three functionals has its own lattice, which is held. Forces were brought under 0.025 eV/Å. The charges from −2 to +2 were tried. The screened hybrid is a single point on HSE06's structure. It is r²SCAN with a share of exact exchange that follows the sheet's calculated screening, from 18% at short range to 100% at long range. Spin–orbit coupling is only in the values that name it, which are single points with any moment along the normal. Each listed charge's lowest state in the main cell was tested by our DFT code's search for lower electronic states. A charged cell is corrected to a lone defect by our own form of the dielectric-slab correction (after Komsa and others, Phys. Rev. X 4, 031044), with r²SCAN+rVV10's static polarisabilities and the far atoms' potentials.", "lab_check_and_known_error": "This kind missed its lab check for levels, sites and ionisation energies, and passed it for the type of doping. The levels were measured by tunnelling in Mo and W dichalcogenides on substrates, while these sheets are free, and are themselves uncertain by 0.1 to 0.35 eV. With spin–orbit shifts added, HSE06's one-electron levels missed 21 measured depths by 0.30 eV on average (14% of the gap, against a mark of 10%), mostly by being shallower, and ordered 87% of clearly different pairs rightly. Its charge transition levels missed 12 by 0.29 eV (15%), the screened hybrid's by 0.27 (14%), and both ordered only 55% rightly. HSE06 had the measured type of doping in 24 of 26 cases, and the site, shape or spin in 10 of 14, some of them measured on thicker crystals, and two hosts' ionisation energies missed by 3% on average. Before doubtful measurements were set aside those were 25 of 29, 10 of 15 and, for three hosts, 6%. No formation energy was checked against a measurement. In r²SCAN+rVV10, and mostly in Mo and W dichalcogenides, a cell about twice as large moved formation energies and levels by 0.02 eV on average (under 1% of the mean energy or gap), though a shallow carrier's can move by 0.2. In that functional VASP repeated 49 formation energies to 0.02 eV on average (0.7% of their mean size), and 99 levels to under 0.01 eV (0.3% of the gap). In 59 cases from across this kind, a search with three times the starts found an HSE06 state that was over 0.1 eV lower (4% of a typical gap) at 10 of 195 charges, by up to 0.85 eV, though at none in a Mo or W dichalcogenide.", "definitions": "A defect counts as named while its guests stay near their sites and no other atom leaves its own by most of a bond. Other defects of the same atoms, such as swaps, weren't searched in full. Charge transition levels are thermodynamic, between the lowest shapes and spins found at each charge, and include the weakly screened energy of charging a sheet in vacuum. Of the band gaps, only the screened hybrid's and G₀W₀'s have that energy too, so a level just beyond another method's edge (a negative depth) can be inside a free sheet's gap. The screened hybrid's depths can be a few tenths of an eV too large, as its gap is mostly wider than G₀W₀'s and lacks spin–orbit coupling. A substrate or a dielectric would narrow the gap, and make donors and acceptors shallower. A carrier spreads over the cell if its mean weight on the outer half of the atoms is over 60% of that on all. A charge that is only such a carrier isn't counted, and a method that doesn't hold a charge has no value for its levels. A defect that is positive at mid-gap acts as a donor, and one that is negative as an acceptor, while a neutral one may still be a deep trap. There two charges are given where a level lies within 0.1 eV, and a neutral defect's spread carrier counts as given up. The screening length is 2π times the in-plane polarisability. One-electron levels are Kohn–Sham eigenvalues above that method's valence band, aligned by the far atoms with no charge correction. They're among the ten bands on either side of the last filled one, less those that spread over the cell. Without spin or spin–orbit coupling each holds two electrons. HSE06's solid reservoirs have r²SCAN+rVV10's cells, which are scaled to its own minimum unless they hold layers, chains or molecules. In a limit that is rich in one of the host's elements, the monolayer sets the other's, and no further compound is considered. A method in which the monolayer is unstable against its elements has no such limits. Heights count from the bent sheet, and nearest atoms are in Å from the defect's middle, with z along the normal. Moments are Hirshfeld's. A small v is a vacancy.", "notes": ["The bottom of this sheet's conduction band is a weakly bound state near the vacuum level, so depths from it are less sure.", "Pb_B(+1) bends or strains the whole cell, so its energy depends on the cell's size.", "Pb_B(-1) bends or strains the whole cell, so its energy depends on the cell's size.", "At the charge +2, HSE06 didn't hold a further hole at the defect.", "In r²SCAN+rVV10 the level to the charge -2 lies well inside the conduction band, and isn't listed.", "In HSE06 the charge +1 is stable over less than 0.15 eV, which is within the method's error."], "host_values": {"lattice_constants_Å": {"HSE06": [2.495], "r²SCAN+rVV10": [2.499], "rev-vdW-DF2": [2.509]}, "bonds_in_HSE06_Å": {"B–N": [1.44]}, "band_gap_eV": {"HSE06": 5.67, "screened hybrid": 7.72, "r²SCAN+rVV10": 5.21, "rev-vdW-DF2": 4.36, "r²SCAN+rVV10 with spin–orbit coupling": 5.21, "G₀W₀ from r²SCAN, on HSE06's structure": 7.34}, "valence_band_from_the_vacuum_eV": {"HSE06": -6.57, "screened hybrid": -7.85, "r²SCAN+rVV10": -6.04, "rev-vdW-DF2": -5.97, "r²SCAN+rVV10 with spin–orbit coupling": -6.04}, "static_screening_length_in_r²SCAN+rVV10_Å": 8.6, "formation_energy_eV_per_formula_unit": {"HSE06": -2.67, "r²SCAN+rVV10": -2.69, "rev-vdW-DF2": -2.55}}, "formation_energy_when_neutral_eV": {"caution": "Some of these results are doubtful; see the notes after them.", "from fcc Pb and α-B": {"HSE06": 7.22, "r²SCAN+rVV10": 6.83, "rev-vdW-DF2": 6.66}, "on the two limits": "They are lower bounds, since a guest's own compounds with the host's elements may form first, which can raise them by several eV.", "B-rich, with Pb from fcc Pb": {"HSE06": 7.22, "r²SCAN+rVV10": 6.83, "rev-vdW-DF2": 6.66}, "N-rich, with Pb from fcc Pb": {"HSE06": 4.55, "r²SCAN+rVV10": 4.15, "rev-vdW-DF2": 4.11}, "notes_on_the_results": {"caution": ["The defect bends or strains the whole cell, so its energies depend on the cell's size, and a substrate would change them."]}}, "charge_with_the_Fermi_level_at_mid_gap": {"HSE06": "-1", "screened hybrid": "-1", "r²SCAN+rVV10": "-1", "rev-vdW-DF2": "-1"}, "charges_stable_within_the_gap": {"HSE06": [1, 0, -1], "screened hybrid": [1, 0, -1]}, "charge_transition_levels": [{"transition": "(+1/0)", "from_the_vacuum_eV": {"HSE06": -6.56, "screened hybrid": -6.69, "r²SCAN+rVV10": -6.36, "rev-vdW-DF2": -6.36, "r²SCAN+rVV10 with spin–orbit coupling": -6.38}, "above_the_valence_band_eV": {"HSE06": 0.01, "screened hybrid": 1.16, "r²SCAN+rVV10": -0.32, "rev-vdW-DF2": -0.39, "r²SCAN+rVV10 with spin–orbit coupling": -0.34}, "below_the_conduction_band_eV": {"HSE06": 5.66, "screened hybrid": 6.56, "r²SCAN+rVV10": 5.52, "rev-vdW-DF2": 4.75, "r²SCAN+rVV10 with spin–orbit coupling": 5.54}}, {"transition": "(0/-1)", "from_the_vacuum_eV": {"HSE06": -4.51, "screened hybrid": -4.54, "r²SCAN+rVV10": -4.35, "rev-vdW-DF2": -4.46, "r²SCAN+rVV10 with spin–orbit coupling": -4.36}, "above_the_valence_band_eV": {"HSE06": 2.06, "screened hybrid": 3.3, "r²SCAN+rVV10": 1.69, "rev-vdW-DF2": 1.51, "r²SCAN+rVV10 with spin–orbit coupling": 1.68}, "below_the_conduction_band_eV": {"HSE06": 3.61, "screened hybrid": 4.42, "r²SCAN+rVV10": 3.51, "rev-vdW-DF2": 2.85, "r²SCAN+rVV10 with spin–orbit coupling": 3.53}}], "agreement_of_the_methods": "HSE06, r²SCAN+rVV10 and rev-vdW-DF2 agree on the sign of the formation energy from the elements, and span 0.56 eV, or 8% of the largest. HSE06, screened hybrid, r²SCAN+rVV10 and rev-vdW-DF2 agree on its charge at mid-gap. From the vacuum, the 4 functionals' (+1/0) levels span 0.33 eV, or 6% of HSE06's gap. From the vacuum, the 4 functionals' (0/-1) levels span 0.19 eV, or 3% of HSE06's gap.", "states": [{"charge": 1, "method": "HSE06", "net_spin_μB": 2, "structure": "One Pb lies 1.89 Å along the normal from a site of B, with 3 N at 2.29 Å. The sheet bends by 0.7 Å across the cell.", "largest_moments_μB": ["N 0.49", "N 0.49", "N 0.49"], "Bader_charges_e": ["Pb +1.24"], "one_electron_levels_in_the_gap_eV": {"HSE06": ["4.01 (×2): up, empty, 60% on Pb, 23% on N, 17% on B", "5.58: up, empty, 35% on N, 34% on Pb, 31% on B", "0.95 (×2): down, empty, 82% on N, 16% on B", "4.06 (×2): down, empty, 59% on Pb, 24% on N, 16% on B", "5.61: down, empty, 42% on N, 39% on B, 20% on Pb"], "r²SCAN+rVV10 with spin–orbit coupling": ["0.24 (×2): empty", "3.22: empty", "3.27: empty", "4.05 (×2): empty", "5.03 (×2): empty"]}, "charge_correction_eV": 0.95, "nearest_atoms": ["Pb 0.00 0.00 2.52", "N 1.37 -0.79 0.87", "N -1.37 -0.79 0.87", "N 0.00 1.59 0.87", "B -1.27 2.19 0.50", "B 2.53 0.01 0.51", "B -2.53 0.01 0.51", "B 1.26 -2.20 0.51", "B -1.26 -2.20 0.51", "B 1.27 2.19 0.51", "N -2.50 1.44 0.45", "N 2.50 1.44 0.45", "N 0.00 -2.89 0.45"], "next_states_found": [{"higher_by_eV": {"HSE06": 0.2}, "net_spin_μB": 0, "structure": "One Pb lies 1.88 Å along the normal and 0.11 Å sideways from a site of B, with 3 N at 2.21 and 2.33 (×2) Å. The sheet bends by 0.7 Å across the cell. Its moments are opposed (a broken-symmetry state), so this isn't a true gap between multiplets."}]}, {"charge": 0, "method": "HSE06", "net_spin_μB": 1, "structure": "One Pb lies 1.79 Å along the normal from a site of B, with 3 N at 2.20 (×2) and 2.33 Å. The sheet bends by 0.8 Å across the cell.", "largest_moments_μB": ["N 0.61", "N 0.08", "N 0.06"], "Bader_charges_e": ["Pb +1.16"], "one_electron_levels_in_the_gap_eV": {"HSE06": ["0.12: up, filled, 85% on N, 11% on B", "0.23: up, filled, 85% on N, 14% on B", "4.99: up, empty, 55% on Pb, 24% on N, 20% on B", "5.43: up, empty, 46% on Pb, 28% on N, 26% on B", "0.15: down, filled, 81% on N, 11% on B, 8% on Pb", "0.48: down, filled, 83% on N, 16% on B", "1.75: down, empty, 81% on N, 17% on B", "5.05: down, empty, 54% on Pb, 26% on N, 20% on B", "5.44: down, empty, 46% on Pb, 28% on N, 26% on B"], "r²SCAN+rVV10 with spin–orbit coupling": ["0.04: filled", "0.29: filled", "0.46: filled", "0.87: empty", "4.18: empty", "4.22: empty", "4.91 (×2): empty"]}, "nearest_atoms": ["Pb -0.01 -0.01 2.55", "N 0.00 1.63 0.88", "N -1.42 -0.77 1.04", "N 1.44 -0.78 1.08", "B 1.30 2.19 0.57", "B -1.29 2.19 0.55", "B -1.28 -2.15 0.71", "B 1.30 -2.15 0.72", "B -2.54 -0.02 0.63", "B 2.55 -0.03 0.66", "N -2.51 1.45 0.53", "N 2.52 1.44 0.56", "N 0.01 -2.86 0.72"]}, {"charge": -1, "method": "HSE06", "net_spin_μB": 0, "structure": "One Pb lies 1.71 Å along the normal from a site of B, with 3 N at 2.19 Å. The sheet bends by 1.0 Å across the cell.", "Bader_charges_e": ["Pb +1.08"], "one_electron_levels_in_the_gap_eV": {"HSE06": ["0.17 (×2): filled, 86% on N, 13% on B", "0.24: filled, 66% on N, 25% on Pb, 9% on B", "1.13 (×3): filled, 74% on N, 15% on B, 11% on Pb"], "r²SCAN+rVV10 with spin–orbit coupling": ["0.13 (×2): filled", "0.20 (×2): filled", "0.28 (×2): filled", "0.99 (×2): filled", "1.20 (×4): filled"]}, "charge_correction_eV": 0.9, "nearest_atoms": ["Pb 0.00 0.00 2.58", "N 1.44 -0.83 1.16", "N -1.45 -0.83 1.16", "N 0.00 1.67 1.16", "B 1.29 -2.17 0.76", "B 2.53 -0.03 0.76", "B -2.53 -0.03 0.76", "B -1.30 -2.17 0.76", "B -1.24 2.21 0.76", "B 1.23 2.21 0.76", "N 2.50 1.45 0.73", "N 0.00 -2.89 0.73", "N -2.50 1.45 0.73"]}], "run_times": ["r²SCAN+rVV10 single point in our DFT code (50 atoms): 9 s on 4 vCPUs (AMD EPYC).", "r²SCAN+rVV10 rough relaxations of the search, up to eight in turn, in our DFT code, 14 runs (50 atoms): 31 to 3,914 s each on 4 vCPUs (AMD EPYC, Intel Xeon).", "relaxations with a learned potential, and not DFT (50 atoms): 3 s on one shared H100.", "relaxations with the learned potential PET-MAD, and not DFT (50 atoms): 97 s on 16 vCPUs (Intel Xeon).", "r²SCAN+rVV10 single point in our DFT code, 5 runs (162 atoms): 28 to 102 s each on 16 vCPUs (AMD EPYC).", "r²SCAN+rVV10 relaxation in our DFT code, 7 runs (162 atoms): 90 to 2,345 s each on 16 vCPUs (AMD EPYC, Intel Xeon).", "HSE06 single point in our DFT code (162 atoms): 16 s on one H200.", "HSE06 relaxation in our DFT code (162 atoms): 16 s on one H100.", "HSE06 relaxation in our DFT code, 7 runs (162 atoms): 12 to 61 s each on one H200.", "HSE06 search for a lower electronic state in our DFT code, 3 runs (162 atoms): 29 to 32 s each on one H200.", "r²SCAN+rVV10 search for a lower electronic state in our DFT code, 3 runs (162 atoms): 144 to 227 s each on 16 vCPUs (AMD EPYC).", "screened hybrid single point in our DFT code (162 atoms): 33 s on one H200.", "screened hybrid single point with a search for a lower electronic state in our DFT code, 3 runs (162 atoms): 39 to 86 s each on one H200.", "rev-vdW-DF2 single point in our DFT code (162 atoms): 27 s on 16 vCPUs (AMD EPYC).", "rev-vdW-DF2 relaxation with a search for a lower electronic state in our DFT code, 3 runs (162 atoms): 104 to 467 s each on 16 vCPUs (AMD EPYC).", "r²SCAN+rVV10 spin–orbit single point in our DFT code (162 atoms): 14 s on one H200.", "r²SCAN+rVV10 spin–orbit single point with a search for a lower electronic state in our DFT code, 3 runs (162 atoms): 16 to 29 s each on one H200."]}